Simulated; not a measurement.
{"formula": "Sr3Rh2Au2Ge4", "space_group": "Immm", "property": "orbital make-up of the electronic states", "method": {"name": "r²SCAN, with Löwdin's projections of the states", "program": "our DFT code", "known_error": "In our tests on 61 crystals, our DFT code and VASP agreed within 0.05 eV on a centre and 1 point on a share nine times in ten, but another choice of orbitals often changes a share by 10 to 60% of itself, and typically moves a centre by 0.1 eV, or by 0.3 for an early metal's d and 0.7 for a metal's p."}, "notes": ["Our DFT code projects the states on free atoms' orbitals, made orthogonal by Löwdin's method, and our own script averages over energy, so counts and shares are approximate.", "A shell's centre is the mean energy of the middle 80% of its filled states, over all its element's atoms, and its marks are the means around their 10% and 90% points. Its count includes its share of the bonds, so a formally empty shell has one too.", "Energies are from the Fermi level, and states are counted down to −12 eV, or −17 for Ge 4s and Ge 4p. A shell may have gaps between its marks, so its centre is a mean and needn't be a level. Weight in a distant band can pull a mark far out, and the centre too.", "Densities of states are of both spins, and are converged to about 5%, except beside narrow peaks and in dips. Those at the Fermi level are averaged over about 0.1 eV, so beside a steep edge they take in its tail.", "The rest of the states lies in shells that aren't named, such as most elements' outer s, or in no orbital, as between the atoms. Most metals' empty p shells aren't projected on, so their neighbours' counts and shares take in part of that weight.", "The empty d shell of Sr is projected on for the shares, and not for the counts.", "The d shell of Sr is wide enough to take in part of the neighbours' states, so its weight at the Fermi level can be too high.", "These states are calculated without spin–orbit coupling, which would split Au 5d."], "values": {"filled_shells": {"Rh 4d": {"electrons_per_atom": 8.5, "centre_eV": -2.98, "lower_mark_eV": -4.8, "upper_mark_eV": -1.6}, "Au 5d": {"electrons_per_atom": 9.7, "centre_eV": -5.2, "lower_mark_eV": -5.9, "upper_mark_eV": -4.1}, "Ge 4s": {"electrons_per_atom": 1.5, "centre_eV": -9.01, "lower_mark_eV": -10.4, "upper_mark_eV": -3.3}, "Ge 4p": {"electrons_per_atom": 3.3, "centre_eV": -3.08, "lower_mark_eV": -5.9, "upper_mark_eV": -0.7}}, "states_at_the_fermi_level_per_eV_per_atom": 0.36, "mean_states_per_eV_per_atom_in_ranges_from_the_fermi_level": {"−1.5 to 0 eV": 0.38, "−0.3 to 0 eV": 0.3, "0 to 0.3 eV": 0.6, "0 to 1.5 eV": 0.49}, "shares_at_the_fermi_level_percent": {"Ge 4p": 35, "Sr 4d": 27, "Rh 4d": 22, "Au 5d": 3, "Ge 4s": 2, "the rest": 12}, "states_at_the_fermi_level_per_eV_per_atom_of_its_element": {"Sr 4d": 0.36, "Rh 4d": 0.43, "Au 5d": 0.055, "Ge 4s": 0.019, "Ge 4p": 0.35}}, "structure": {"cell": {"a": 4.315, "b": 4.362, "c": 25.59}, "sites": [["Sr", "2a", 0, 0, 0], ["Sr", "4j", 0.5, 0, 0.3516], ["Rh", "4i", 0, 0, 0.2496], ["Au", "4j", 0.5, 0, 0.1003], ["Ge", "4i", 0, 0, 0.4519], ["Ge", "4j", 0.5, 0, 0.2025]], "relaxed_in": "r²SCAN", "starting_structure": "a calculated one from the Open Quantum Materials Database"}, "ground_state": {"method": "r²SCAN", "program": "our DFT code", "energy_above_hull_meV_per_atom": 5, "magnetic_order": "none"}, "notes_on_the_results": {"notes": ["Within 1.5 eV of the Fermi level the density of states, per eV and atom and averaged over about 0.1 eV, is highest (0.69) at +0.25 eV. It stays above half of that from −0.03 to +1.33 eV. Within 1.5 eV of the Fermi level it is lowest (0.27) at −0.40 eV."]}, "run_times": {"this_property": ["Our DFT code, r²SCAN single point with density of states, 2 runs (11 atoms, 8×8×8 k-mesh, 16×16×16 k-mesh for the density of states): 77 to 92 s each on 16 vCPUs (AMD EPYC).", "Of these, the runs added for the analysis of the shells (methods run: r²SCAN) used 25 vCPU-minutes.", "Of these, the runs added for the analysis of the Fermi level (methods run: r²SCAN) used 21 vCPU-minutes.", "A calculation may also rest on runs that weren't added for it."]}}